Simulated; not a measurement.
{"formula": "C18H14N2", "space_group": "P2_1", "property": "electric field gradients and quadrupole couplings", "method": {"name": "r²SCAN+rVV10", "program": "dft", "known_error": "In our tests on 74 crystals, 83 quadrupole couplings of various elements lay typically 10% from the measured ones, and within 25% four times in five, though small ones can be far off."}, "notes": ["The gradients are for atoms at rest. Vzz is the tensor's principal value of largest size. A coupling is the size of eQVzz/h, for the isotope's tabulated quadrupole moment Q (Stone, IAEA, INDC(NDS)-0833, 2021). A site's number counts its element's sites in the structure's order.", "Our tests had no ²H, and no ¹⁴N in a molecule. Where water or a CH₃, NH₃ or NH₄ group turns, a measured coupling is an average, and can be far smaller.", "The remaining notes are on the crystal's structure and ground state.", "In a crystal of molecules, the gap in r²SCAN+rVV10 was typically 35 to 45% narrower than by G₀W₀ in our tests."], "caution": "Some of these results are doubtful; see the notes after them.", "values": {"sites": {"C1": {"Vzz_1e21_V_per_m2": 3.21, "asymmetry": 0.54}, "C2": {"Vzz_1e21_V_per_m2": 2.66, "asymmetry": 0.2}, "C3": {"Vzz_1e21_V_per_m2": -0.71, "asymmetry": 0.85}, "C4": {"Vzz_1e21_V_per_m2": 2.94, "asymmetry": 0.07}, "C5": {"Vzz_1e21_V_per_m2": 3.59, "asymmetry": 0.16}, "C6": {"Vzz_1e21_V_per_m2": 2.86, "asymmetry": 0.48}, "C7": {"Vzz_1e21_V_per_m2": 2.07, "asymmetry": 0.42}, "C8": {"Vzz_1e21_V_per_m2": 1.89, "asymmetry": 0.54}, "C9": {"Vzz_1e21_V_per_m2": 2.9, "asymmetry": 0.1}, "C10": {"Vzz_1e21_V_per_m2": 2.8, "asymmetry": 0.08}, "C11": {"Vzz_1e21_V_per_m2": 2.12, "asymmetry": 0.4}, "C12": {"Vzz_1e21_V_per_m2": -2.96, "asymmetry": 0.38}, "C13": {"Vzz_1e21_V_per_m2": 2.28, "asymmetry": 0.26}, "C14": {"Vzz_1e21_V_per_m2": 2.86, "asymmetry": 0.1}, "C15": {"Vzz_1e21_V_per_m2": -2.83, "asymmetry": 0.32}, "C16": {"Vzz_1e21_V_per_m2": 2.15, "asymmetry": 0.29}, "C17": {"Vzz_1e21_V_per_m2": 2.75, "asymmetry": 0.2}, "C18": {"Vzz_1e21_V_per_m2": 2.0, "asymmetry": 0.33}, "H1": {"Vzz_1e21_V_per_m2": 2.76, "asymmetry": 0.07, "isotope": "2H", "quadrupole_coupling_size_MHz": 0.191, "highest_NQR_line_MHz": 0.146}, "H2": {"Vzz_1e21_V_per_m2": 2.62, "asymmetry": 0.04, "isotope": "2H", "quadrupole_coupling_size_MHz": 0.181, "highest_NQR_line_MHz": 0.137}, "H3": {"Vzz_1e21_V_per_m2": 2.89, "asymmetry": 0.06, "isotope": "2H", "quadrupole_coupling_size_MHz": 0.2, "highest_NQR_line_MHz": 0.153}, "H4": {"Vzz_1e21_V_per_m2": 2.85, "asymmetry": 0.04, "isotope": "2H", "quadrupole_coupling_size_MHz": 0.197, "highest_NQR_line_MHz": 0.15}, "H5": {"Vzz_1e21_V_per_m2": 2.71, "asymmetry": 0.04, "isotope": "2H", "quadrupole_coupling_size_MHz": 0.187, "highest_NQR_line_MHz": 0.143}, "H6": {"Vzz_1e21_V_per_m2": 2.83, "asymmetry": 0.06, "isotope": "2H", "quadrupole_coupling_size_MHz": 0.196, "highest_NQR_line_MHz": 0.15}, "H7": {"Vzz_1e21_V_per_m2": 2.86, "asymmetry": 0.04, "isotope": "2H", "quadrupole_coupling_size_MHz": 0.198, "highest_NQR_line_MHz": 0.15}, "H8": {"Vzz_1e21_V_per_m2": 2.87, "asymmetry": 0.08, "isotope": "2H", "quadrupole_coupling_size_MHz": 0.198, "highest_NQR_line_MHz": 0.153}, "H9": {"Vzz_1e21_V_per_m2": 2.94, "asymmetry": 0.07, "isotope": "2H", "quadrupole_coupling_size_MHz": 0.203, "highest_NQR_line_MHz": 0.156}, "H10": {"Vzz_1e21_V_per_m2": 2.89, "asymmetry": 0.08, "isotope": "2H", "quadrupole_coupling_size_MHz": 0.2, "highest_NQR_line_MHz": 0.154}, "H11": {"Vzz_1e21_V_per_m2": 3.62, "asymmetry": 0.19, "isotope": "2H", "quadrupole_coupling_size_MHz": 0.25, "highest_NQR_line_MHz": 0.2}, "H12": {"Vzz_1e21_V_per_m2": 2.83, "asymmetry": 0.09, "isotope": "2H", "quadrupole_coupling_size_MHz": 0.195, "highest_NQR_line_MHz": 0.151}, "H13": {"Vzz_1e21_V_per_m2": 2.91, "asymmetry": 0.06, "isotope": "2H", "quadrupole_coupling_size_MHz": 0.201, "highest_NQR_line_MHz": 0.154}, "H14": {"Vzz_1e21_V_per_m2": 2.84, "asymmetry": 0.09, "isotope": "2H", "quadrupole_coupling_size_MHz": 0.196, "highest_NQR_line_MHz": 0.152}, "N1": {"Vzz_1e21_V_per_m2": -9.82, "asymmetry": 0.23, "Vzz_axis": "at 58° to its shortest bond (to C)", "isotope": "14N", "quadrupole_coupling_size_MHz": 4.85, "highest_NQR_line_MHz": 3.93}, "N2": {"Vzz_1e21_V_per_m2": -8.86, "asymmetry": 0.09, "Vzz_axis": "at 83° to the line to its nearest atom, an H", "isotope": "14N", "quadrupole_coupling_size_MHz": 4.38, "highest_NQR_line_MHz": 3.38}}}, "structure": {"cell": {"a": 7.58, "b": 5.622, "c": 14.154, "beta": 94.07}, "sites": [["C", "2a", 0.0738, 0, 0.1725], ["C", "2a", 0.1071, 0.1385, 0.0943], ["C", "2a", 0.146, 0.1178, 0.624], ["C", "2a", 0.19, 0.1963, 0.4513], ["C", "2a", 0.1962, 0.3523, 0.1108], ["C", "2a", 0.203, 0.2716, 0.2782], ["C", "2a", 0.2174, 0.2607, 0.5456], ["C", "2a", 0.2436, 0.3407, 0.3778], ["C", "2a", 0.2401, -0.007, 0.7914], ["C", "2a", 0.245, 0.4196, 0.203], ["C", "2a", 0.2473, 0.1559, 0.7179], ["C", "2a", 0.3069, 0.474, 0.5685], ["C", "2a", 0.3194, 0.0399, 0.8811], ["C", "2a", 0.3239, 0.559, 0.4026], ["C", "2a", 0.3403, 0.3692, 0.735], ["C", "2a", 0.3551, 0.6247, 0.4964], ["C", "2a", 0.4106, 0.2523, 0.8974], ["C", "2a", 0.4231, 0.4159, 0.8246], ["H", "2a", 0.0055, 0.8306, 0.1631], ["H", "2a", 0.0087, 0.1737, 0.6315], ["H", "2a", 0.0661, 0.0798, 0.0232], ["H", "2a", 0.1219, 0.0311, 0.4332], ["H", "2a", 0.1388, 0.9288, 0.6059], ["H", "2a", 0.1678, 0.8284, 0.7782], ["H", "2a", 0.2279, 0.466, 0.0524], ["H", "2a", 0.3143, 0.5859, 0.216], ["H", "2a", 0.3085, 0.9114, 0.9374], ["H", "2a", 0.3614, 0.6825, 0.3488], ["H", "2a", 0.4253, 0.6782, 0.6749], ["H", "2a", 0.4195, 0.7922, 0.5144], ["H", "2a", 0.4735, 0.2907, 0.9669], ["H", "2a", 0.4962, 0.5804, 0.8365], ["N", "2a", 0.1198, 0.062, 0.2617], ["N", "2a", 0.3484, 0.5331, 0.6622]], "relaxed_in": "r²SCAN+rVV10", "starting_structure": "a measured one from the Crystallography Open Database"}, "ground_state": {"method": "r²SCAN+rVV10", "program": "dft", "energy_above_hull_meV_per_atom": 159, "magnetic_order": "none"}, "notes_on_the_results": {"notes": ["By Löwdin's projections, N1's p orbital along the axis of Vzz holds 1.62 electrons, and the two across it 1.15 each on average; N2's p orbital along the axis of Vzz holds 1.63 electrons, and the two across it 1.22 each on average. These counts move charge from anions to cations, so they compare only between sites with like neighbours, and to about 0.03 electron. In our tests such counts followed large changes of a gradient, but not always those of about 10%.", "Where the asymmetry is near 1, Vzz's sign and axis say little."]}, "run_times": {"this_property": ["r²SCAN+rVV10 single point with electric field gradients (68 atoms, 64 k-points): 46 s on 16 vCPUs (Intel Xeon).", "r²SCAN+rVV10 single point (68 atoms, 64 k-points): 81 s on 16 vCPUs (Intel Xeon).", "Together these used 34 vCPU-minutes."]}}